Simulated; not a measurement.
{"formula": "KCl", "space_group": "Fm-3m", "property": "phonon spectrum", "method": {"name": "harmonic phonons by finite displacements in r²SCAN+rVV10", "program": "The DFT code for the forces and phonopy 4.13 for the interpolation, with our own scripts for the force constants and sums", "known_error": "In our tests of r²SCAN on insulators without moments, the highest optical frequency at Γ, without any longitudinal shift, was typically 1.3% from the measured one (91 crystals) and the entropy at 298 K 1.2% (62), with nine in ten within about 6 and 4%, but one soft polar mode was 30% too low."}, "notes": ["The force constants are from frozen waves at 11 distinct wavevectors, on a superlattice that is at least 21 Å across.", "The LO–TO splitting is from Born charges and ε∞ found by perturbation theory with r²SCAN.", "The optical frequencies at Γ are without the shift of the longitudinal modes.", "The sums over the modes are given whether or not the crystal survives to each temperature, and leave out anharmonicity and thermal expansion.", "An instability between the calculated wavevectors could be missed, as could a weak one to a uniform strain.", "The Debye temperature is that of a Debye spectrum with the same mean frequency, and can lie far from the usual one, which rests on the sound waves.", "The dispersion's lines are in the reciprocal axes of the conventional cell, and run from Γ up to the wave that doubles the primitive cell. A point with * is interpolated, which is least sure for the lowest branches, and can make a real mode imaginary. At ζ = 0 the longitudinal modes have their shift for that direction.", "The remaining notes are on the crystal's structure and ground state.", "The gap of a halide in r²SCAN+rVV10 is typically 25 to 35% too narrow, by our tests."], "caution": "The crystal's structure or ground state is in some doubt; see the notes after the results.", "values": {"has_imaginary_modes": false, "highest_frequency_cm-1": 218, "optical_frequencies_at_gamma_cm-1": [155, 155, 155], "highest_longitudinal_frequency_at_gamma_cm-1": 218, "frequencies_at_zone_boundary_cm-1": {"X": [57, 57, 106, 160, 160, 164], "L": [112, 112, 120, 120, 155, 161]}, "dispersion_cm-1": {"(ζ, 0, 0)": {"ζ = 0": [0, 0, 0, 155, 155, 218], "ζ = 1/4*": [22, 22, 66, 156, 156, 206], "ζ = 1/2": [41, 41, 119, 157, 157, 172], "ζ = 3/4*": [53, 53, 128, 153, 159, 159], "ζ = 1": [57, 57, 106, 160, 160, 164]}, "(ζ, ζ, 0)": {"ζ = 0": [0, 0, 0, 155, 155, 218], "ζ = 1/4": [34, 62, 75, 145, 156, 204], "ζ = 1/2": [68, 111, 121, 131, 160, 164], "ζ = 3/4": [80, 96, 103, 148, 157, 163], "ζ = 1": [57, 57, 106, 160, 160, 164]}, "(ζ, ζ, ζ)": {"ζ = 0": [0, 0, 0, 155, 155, 218], "ζ = 1/8*": [34, 34, 44, 153, 153, 214], "ζ = 1/4*": [65, 65, 86, 146, 146, 203], "ζ = 3/8*": [93, 93, 125, 134, 134, 185], "ζ = 1/2": [112, 112, 120, 120, 155, 161]}}, "density_of_states": {"bin_width_cm-1": 20, "percent_of_modes": [0, 1, 5, 10, 13, 13, 15, 27, 12, 3, 1]}, "mean_frequency_cm-1": 123, "mean_frequency_by_element_cm-1": {"K": 121, "Cl": 125}, "debye_temperature_of_the_mean_frequency_K": 236, "widest_gap_cm-1": 0, "zero_point_energy_meV_per_atom": 22.9, "vibrational_free_energy_meV_per_atom": {"50 K": 22, "100 K": 17, "200 K": -8, "298 K": -44, "600 K": -199, "1000 K": -464}, "vibrational_entropy_J_per_K_mol_atoms": {"50 K": 5.1, "100 K": 15.5, "200 K": 30.5, "298 K": 39.9, "600 K": 57.1, "1000 K": 69.8}, "isochoric_heat_capacity_J_per_K_mol_atoms": {"50 K": 10.3, "100 K": 19.1, "200 K": 23.2, "298 K": 24.2, "600 K": 24.7, "1000 K": 24.9}, "isochoric_specific_heat_at_298_K_J_per_g_K": 0.648, "mean_on_site_force_constant_N_per_m": {"K": 37, "Cl": 36}, "rms_displacement_along_one_axis_at_298_K_Å": {"K": 0.151, "Cl": 0.152}, "rms_displacement_along_one_axis_at_0_K_Å": {"K": 0.065, "Cl": 0.066}}, "measured": ["The measured heat capacity is 25.85 J/(K·mol of atoms), at 300 K (quoted by Nath et al., arXiv:1603.06924, 2016).", "The measured standard entropy is 41.3 J/(K·mol of atoms), at 298 K (quoted by the CRC Handbook of Chemistry and Physics, 2000).", "The measured highest infrared-active phonon that isn't an LO mode is 142 cm⁻¹, by far-infrared transmission, on a film (Fuller, thesis, 1965).", "A measured heat capacity is at constant pressure, and so tends to lie above one at constant volume. It also includes any share of the spins and of the conduction electrons.", "A measured entropy includes any share of the spins and of the conduction electrons, and what expansion adds, which a value at a fixed volume leaves out.", "A measured frequency includes anharmonicity, which a harmonic one leaves out, and a mode that the measurement doesn't see can lie higher.", "Measured: Debye temperature 230 K (low-temperature value).", "Measured: Debye temperature 233 K.", "Measured: Debye temperature 227 K (298 K, calorimetric, room temperature fit).", "Measured: heat capacity 51.3 J/(mol K) (298 K).", "Measured: highest zone-centre phonon 145.4 cm⁻¹.", "Measured: standard entropy 82.59 J/(mol K) (sylvite, 298 K).", "Measured: standard entropy 19.8 cal/(mol K) (298 K, heat capacity integration).", "Measured: zone-centre LO phonon 214 cm⁻¹ (infrared reflectivity oscillator fit).", "Measured: zone-centre LO phonon 212 cm⁻¹ (NaCl structure, electric-field-induced Raman)."], "structure": {"cell": {"a": 6.235}, "sites": [["K", "4a", 0, 0, 0], ["Cl", "4b", 0.5, 0.5, 0.5]], "relaxed_in": "r²SCAN+rVV10", "starting_structure": "a measured one from the Crystallography Open Database"}, "ground_state": {"method": "r²SCAN+rVV10", "program": "dft", "energy_above_hull_meV_per_atom": 0, "magnetic_order": "none"}, "notes_on_the_results": {"notes": ["The zone's boundary is listed only where a wave doubles the cell. The softest mode there has 52% of its kinetic energy on K and 48% on Cl, and moves the atoms mostly across the wavevector.", "The spectrum has no gap wider than 6 cm⁻¹.", "The remaining notes are on the crystal's structure and ground state.", "Learned potentials relaxed some other structures of this formula and put them higher, and DFT didn't calculate them, so one may still be lower."]}, "run_times": {"this_property": ["r²SCAN+rVV10 single point, 9 runs: from 5 s (2 atoms, 256 k-points) to 19 s (8 atoms, 64 k-points) on 4 vCPUs (AMD EPYC), summing to 1.7 min.", "r²SCAN+rVV10 single point, 8 runs (16 atoms, 32 k-points): 8 to 12 s each on 16 vCPUs (AMD EPYC), summing to 78 s.", "r²SCAN DFPT permittivity and Born charges with their ground state (2 atoms, 5×5×5 k-mesh, further k-points of its own for the field's response): 7 s on 4 vCPUs (AMD EPYC).", "phonopy, phonon spectrum and thermal properties from given force constants (2 atoms): 3 s on 4 vCPUs (Intel Xeon).", "phonopy, phonon density of states from given force constants (2 atoms): 3 s on 4 vCPUs (Intel Xeon).", "phonopy, phonon dispersion from given force constants (2 atoms): 3 s on 4 vCPUs (Intel Xeon).", "Together these used 29 vCPU-minutes."]}}